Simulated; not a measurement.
{"formula": "InSe", "space_group": "C2/m", "property": "point defect", "of": {"defect": "O on Se's site"}, "method": {"name": "r²SCAN+rVV10 supercell at one k-point, searched from several starting structures in PBEsol, corrected for its size, and set against HSE06's band edges", "program": "VASP 6.6.1, with our DFT code for the band edges and the permittivity, and pydefect 0.10.1 for the correction", "known_error": "This sort of defect wasn't checked systematically, but donors' levels deeper than 0.1 eV were 0.4 eV from measured ones on average, and anion vacancies' 0.6 eV; formation energies were 0.5 eV off for Schottky and Frenkel pairs, nearly all in halides, and a like calculation of neutral oxygen vacancies was 0.8 eV off."}, "notes": ["Charges from +2 to −2 were calculated, in a supercell of 48 atoms whose images lie 11.1 Å apart. There, at one mean-value k-point, away from Γ, VASP relaxed 14 defect structures with PBEsol, and then, with r²SCAN+rVV10, the best at each charge that the defect held. A relaxation stops, often at its first step in the second functional, once it is predicted to gain under 4 meV more in the first or 8 meV in the second, and that gain is counted. One that runs out of steps may have up to 50 meV left. The size correction (after Kumagai and Oba) uses a static permittivity of 11 to 20 by axis.", "O₂ is taken as no richer than at 1000 K and 1 bar, and all else is at 0 K.", "The remaining notes are on the crystal's structure and ground state.", "The gap in r²SCAN+rVV10 is typically 20 to 30% too narrow, by our tests."], "caution": "Some of these results are doubtful; see the notes after them.", "structure": {"cell": {"a": 11.752, "b": 4.106, "c": 4.711, "beta": 110.35}, "sites": [["In", "4i", 0.1131, 0, 0.4644], ["Se", "4i", 0.3424, 0, 0.8506]], "relaxed_in": "r²SCAN+rVV10", "starting_structure": "a calculated one from the Materials Project"}, "values": {"host_band_gap_eV": 1.58, "stable_charges": [0], "transition_levels": [], "formation_energy_with_fermi_level_at_valence_band_top_eV": {"+2": 1.78, "0": 0.81, "-2": 4.09}, "formation_energy_with_fermi_level_in_mid_gap_eV": 0.81, "growth_for_these_energies": {"favours_the_defect": "most", "chemical_potentials_from_elements_at_0_K_eV": {"O": -3.17, "Se": -1.26}, "in_equilibrium_with": ["solid In₄Se₃ from the Materials Project", "solid In₂O₃ from the Materials Project"]}}, "ground_state": {"method": "r²SCAN+rVV10", "program": "our DFT code", "energy_above_hull_meV_per_atom": 14, "magnetic_order": "none"}, "notes_on_the_results": {"notes": ["Aligned by the mean electrostatic potential, HSE06's valence-band top lies 0.17 eV below r²SCAN+rVV10's, and its conduction-band bottom 0.15 eV above r²SCAN+rVV10's, whose gap is 1.26 eV with the supercell's settings. Unless it is said below, a deep level stays put while those edges move, so its depth changes by that edge's shift.", "The defect is neutral at every Fermi level, with no level in the gap. No positive state was found to be stable in the gap (though the crossing (+2/0) lies only 0.49 eV inside the valence band). No negative state was found to be stable in the gap (though the crossing (0/−2) lies only 0.06 eV inside the conduction band).", "At a charge of 0, it has 3 In at 2.16 Å, where Se had 3 In at 2.68 Å, and lies 0.8 Å off the site.", "At a charge of −2, where it isn't stable, the last carriers may be the band's own, which only so small a cell holds near the defect. An electron that might trap itself beside it wasn't sought. Only the nearest neighbours are listed, so longer bonds may be left out.", "The remaining notes are on the crystal's structure and ground state.", "The crystal lies 14 meV per atom above another structure of this formula, one from the Materials Project in space group R3m."]}, "run_times": {"this_property": ["Our DFT code, r²SCAN single point, 2 runs (4 atoms): 6 s (100 k-points) and 10 s (360 k-points) on 4 vCPUs (AMD EPYC).", "Our DFT code, r²SCAN single point with band energies, 5 runs (4 atoms): from 6 s (100 k-points, bands at 11 k-points) to 10 s (100 k-points, bands at 156 k-points) on 4 vCPUs (AMD EPYC), summing to 38 s.", "Our DFT code, HSE06 single point with band energies (4 atoms, 147 k-points, bands at 8 k-points): 80 s on 16 vCPUs (AMD EPYC).", "Our DFT code, r²SCAN DFPT Γ-point phonons, permittivity and Born charges with their ground state (4 atoms, 147 k-points, 784-point k-mesh for the density and further k-points of its own for the field's response): 34 s on 16 vCPUs (AMD EPYC).", "pydefect, finite-size charge corrections, 16 runs: 2 to 3 s each on 4 vCPUs (AMD EPYC), summing to 33 s.", "Its runs, timed or not, include those on the perfect crystal, and any on an element, but not those behind its hull of competing phases."]}}